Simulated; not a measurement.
{"formula": "La2AsTe", "space_group": "P4/mmm", "property": "orbital make-up of the electronic states", "method": {"name": "r²SCAN+rVV10, with Löwdin's projections of the states", "program": "our DFT code", "known_error": "In our tests on 61 crystals, our DFT code and VASP agreed within 0.05 eV on a centre and 1 point on a share nine times in ten, but another choice of orbitals often changes a share by 10 to 60% of itself, and typically moves a centre by 0.1 eV, or by 0.3 for an early metal's d and 0.7 for a metal's p."}, "notes": ["Our DFT code projects the states on free atoms' orbitals, made orthogonal by Löwdin's method, and our own script averages over energy, so counts and shares are approximate.", "A shell's centre is the mean energy of the middle 80% of its filled states, over all its element's atoms, and its marks are the means around their 10% and 90% points. Its count includes its share of the bonds, so a formally empty shell has one too.", "Energies are from the Fermi level, and states are counted down to −12 eV, or −17 for La 5d, As 4s, As 4p, Te 5s and Te 5p. A shell may have gaps between its marks, so its centre is a mean and needn't be a level. Weight in a distant band can pull a mark far out, and the centre too.", "Densities of states are of both spins, and are converged to about 5%, except beside narrow peaks and in dips. Those at the Fermi level are averaged over about 0.1 eV, so beside a steep edge they take in its tail.", "The rest of the states lies in shells that aren't named, such as most elements' outer s, or in no orbital, as between the atoms. Most metals' empty p shells aren't projected on, so their neighbours' counts and shares take in part of that weight.", "The d shell of La is wide enough to take in part of the neighbours' states, so its weight in the filled states and at the Fermi level can be too high.", "The f shell of La is empty in the free atom, so its count is mixed in from other states, and its weight in the filled states and at the Fermi level depends much on the projection.", "These states are calculated without spin–orbit coupling, which would split Te 5p."], "structure": {"cell": {"a": 4.469, "c": 6.318}, "sites": [["La", "1a", 0, 0, 0], ["La", "1d", 0.5, 0.5, 0.5], ["As", "1b", 0, 0, 0.5], ["Te", "1c", 0.5, 0.5, 0]], "relaxed_in": "r²SCAN+rVV10", "starting_structure": "a calculated one from the Alexandria database"}, "values": {"filled_shells": {"La 5d": {"electrons_per_atom": 2.1, "centre_eV": null, "lower_mark_eV": null, "upper_mark_eV": -0.5}, "La 4f": {"electrons_per_atom": 0.2, "centre_eV": -2.11, "lower_mark_eV": -4.4, "upper_mark_eV": -0.2}, "As 4s": {"electrons_per_atom": 1.5, "centre_eV": -10.41, "lower_mark_eV": -10.6, "upper_mark_eV": -10.2}, "As 4p": {"electrons_per_atom": 3.9, "centre_eV": -2.42, "lower_mark_eV": -3.2, "upper_mark_eV": -1.7}, "Te 5s": {"electrons_per_atom": 1.5, "centre_eV": -12.23, "lower_mark_eV": -12.5, "upper_mark_eV": -11.9}, "Te 5p": {"electrons_per_atom": 4.3, "centre_eV": -4.03, "lower_mark_eV": null, "upper_mark_eV": -3.2}}, "states_at_the_fermi_level_per_eV_per_atom": 0.38, "mean_states_per_eV_per_atom_in_ranges_from_the_fermi_level": {"−1.5 to 0 eV": 0.18, "−0.3 to 0 eV": 0.34, "0 to 0.3 eV": 0.46, "0 to 1.5 eV": 1.12}, "shares_at_the_fermi_level_percent": {"La 5d": 71, "La 4f": 15, "As 4p": 6, "Te 5p": 3, "the rest": 5}, "states_at_the_fermi_level_per_eV_per_atom_of_its_element": {"La 5d": 0.53, "La 4f": 0.11, "As 4s": 0.002, "As 4p": 0.087, "Te 5s": 0.002, "Te 5p": 0.052}}, "ground_state": {"method": "r²SCAN+rVV10", "program": "our DFT code", "energy_above_hull_meV_per_atom": 74, "magnetic_order": "none"}, "notes_on_the_results": {"notes": ["Part of La 5d lies far down, among the s bands, which pull its lower mark down to −8.5 eV, and can pull its centre too, which comes out at −3.03 eV, so neither is given as a value.", "Part of Te 5p lies far down, among the s bands, which pull its lower mark down to −4.8 eV, so that isn't given as a value.", "Within 1.5 eV of the Fermi level the density of states, per eV and atom and averaged over about 0.1 eV, is highest (4.97) at the upper end of that range. Within 1.5 eV of the Fermi level it is lowest (0.036) at −1.25 eV.", "The remaining notes are on the crystal's structure and ground state.", "The crystal lies 74 meV per atom above another structure of this formula, one from Alexandria in space group R-3m."]}, "run_times": {"this_property": ["Our DFT code, r²SCAN+rVV10 single point with density of states (4 atoms, 384 k-points, 2,475-point k-mesh for the density of states): 68 s on 4 vCPUs (Intel Xeon)."]}}